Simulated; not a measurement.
{"formula": "Ba3Ga2SnSi", "space_group": "Imm2", "property": "relaxed structure and formation energy", "method": {"name": "r²SCAN", "program": "dft", "known_error": "On alloys and other crystals with few anions or none in our tests, it missed measured formation enthalpies by 0.05 eV per atom and volumes by 1.5% on average. Its competing phases and elements may have used any of our builds. Put on one zero, their energies agreed within 0.13 meV per atom in nine of ten, but about one magnetic run in fifty ended in another state."}, "notes": ["A learned potential took the relaxation's first steps, and DFT finished it. No distortion of lower symmetry was looked for, except any that an order of spins or orbitals brings, so the crystal may be unstable against one.", "The values with spin–orbit coupling rest on a further run, with no atom moved. All the others leave it out.", "The hull is built from a list of measured and predicted phases of these elements, in the same method. Most of those were relaxed by a learned potential and then loosely by DFT, which in a few left the potential's cell as it was.", "The states at the Fermi level are averaged over about 0.1 eV.", "A label such as Ba1 counts that element's sites, in the structure's order.", "Our list of phases has no other structure of this formula, so none was compared.", "r²SCAN puts grey tin, the reference for Sn, about 0.1 eV per atom too far below white tin, the metal (against the real difference in Mehl et al., arXiv:2010.07168). So a metal's formation energy can be about 0.1 eV too high for each Sn atom, as our fit to measured intermetallics also finds, with a wide scatter. That changes its energy above the hull only where elemental Sn is a competing phase."], "structure": {"cell": {"a": 4.429, "b": 5.159, "c": 20.131}, "sites": [["Ba", "2a", 0, 0, 0], ["Ba", "2a", 0, 0, 0.3642], ["Ba", "2b", 0, 0.5, 0.6756], ["Ga", "2b", 0, 0.5, 0.1134], ["Ga", "2b", 0, 0.5, 0.2354], ["Sn", "2a", 0, 0, 0.8126], ["Si", "2a", 0, 0, 0.5467]], "relaxed_in": "r²SCAN", "before_relaxation": {"source": "a calculated one from the Open Quantum Materials Database", "space_group": "Imm2", "cell": {"a": 4.46, "b": 5.156, "c": 20.3}, "sites": [["Ba", "2a", 0, 0, 0], ["Ba", "2a", 0, 0, 0.3645], ["Ba", "2b", 0, 0.5, 0.6765], ["Ga", "2b", 0, 0.5, 0.1137], ["Ga", "2b", 0, 0.5, 0.2366], ["Sn", "2a", 0, 0, 0.8147], ["Si", "2a", 0, 0, 0.5467]]}}, "values": {"formation_energy_eV_per_atom": -0.635, "energy_above_hull_meV_per_atom": 23, "cohesive_energy_eV_per_atom": 3.45, "band_gap_eV": 0.0, "states_at_fermi_level_per_eV_per_atom": 0.33, "unenhanced_sommerfeld_coefficient_mJ_per_K2_per_mol_of_atoms": 0.77, "density_g_per_cm3": 5.04, "volume_Å3_per_atom": 32.86, "magnetic_order": "none", "formation_energy_with_spin_orbit_eV_per_atom": -0.636, "band_gap_with_spin_orbit_eV": 0.0, "states_at_fermi_level_with_spin_orbit_per_eV_per_atom": 0.33, "dimensions_of_bonding": 3, "is_polar": true, "nearest_neighbours_Å": {"Ga–Ga": 2.46, "Ga–Si": 2.59, "Ga–Sn": 2.71, "Ba–Ga": 3.44, "Ba–Sn": 3.55}, "neighbours": {"Ba1": "2 Ga at 3.44 Å, 4 Si at 3.53 Å, 1 Sn at 3.77 Å and 8 Ba (2 at 4.17, 4 at 4.36 and 2 at 4.43 Å)", "Ba2": "4 Sn at 3.55 Å, 2 Ga at 3.66 Å, 1 Si at 3.67 Å and 8 Ba (4 at 4.36, 2 at 4.40 and 2 at 4.43 Å)", "Ba3": "8 Ga (4 at 3.61 and 4 at 3.62 Å), 2 Si at 3.66 Å, 2 Sn at 3.78 Å and 6 Ba (2 at 4.17, 2 at 4.40 and 2 at 4.43 Å)", "Ga1": "1 Ga at 2.46 Å, 2 Si at 2.59 Å and 6 Ba (2 at 3.44 and 4 at 3.62 Å)", "Ga2": "1 Ga at 2.46 Å, 2 Sn at 2.71 Å and 6 Ba (4 at 3.61 and 2 at 3.66 Å)", "Sn": "2 Ga at 2.71 Å (110° apart) and 7 Ba (4 at 3.55, 1 at 3.77 and 2 at 3.78 Å)", "Si": "2 Ga at 2.59 Å (118° apart) and 7 Ba (4 at 3.53, 2 at 3.66 and 1 at 3.67 Å)"}, "lowest_mixture_of_other_formulas": [{"formula": "Ba4Ga5Si3", "space_group": "Fmm2", "share_of_atoms": 0.429, "formation_energy_eV_per_atom": -0.572, "structure_is_from": "our own calculations"}, {"formula": "Ba3Sn2", "space_group": "P4_32_12", "share_of_atoms": 0.357, "formation_energy_eV_per_atom": -0.802, "structure_is_from": "the Materials Project"}, {"formula": "Ba2Ga3Si", "space_group": "Fmmm", "share_of_atoms": 0.214, "formation_energy_eV_per_atom": -0.585, "structure_is_from": "OQMD"}], "energy_above_that_mixture_meV_per_atom": 23}, "notes_on_the_results": {"notes": ["The formation energy is relative to bcc Ba, α-Ga, grey Sn and diamond Si.", "No moments survive from a start with parallel spins."]}, "run_times": {"relaxation_and_ground_state": ["The learned potential PET-MAD, first guess at the structure, which DFT may not use (7 atoms): 12 s on 4 vCPUs (AMD EPYC).", "r²SCAN single point, 4 runs (7 atoms): from 10 s (160 k-points, light settings) to 27 s (384 k-points) on 4 vCPUs (AMD EPYC), summing to 72 s.", "r²SCAN relaxation (7 atoms, 160 k-points, 5 steps): 9 s on 16 vCPUs (AMD EPYC).", "r²SCAN single point with band energies (7 atoms, 240 k-points, bands at 220 k-points): 14 s on 16 vCPUs (AMD EPYC).", "r²SCAN single point with density of states (7 atoms, 144 k-points, 1,152-point k-mesh for the density of states): 12 s on 16 vCPUs (AMD EPYC).", "r²SCAN+SOC single point with density of states (7 atoms, 144 k-points, 1,152-point k-mesh for the density of states): 41 s on 16 vCPUs (AMD EPYC).", "Together these used 26 vCPU-minutes."]}}